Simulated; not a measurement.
{"formula": "Ca2Pd3CuSn4", "space_group": "P-4m2", "property": "electric field gradients and quadrupole couplings", "method": {"name": "r²SCAN", "program": "our DFT code", "known_error": "In our tests on 74 crystals, 83 quadrupole couplings of various elements lay typically 10% from the measured ones, and within 25% four times in five, though small ones can be far off."}, "notes": ["The gradients are for atoms at rest. Vzz is the tensor's principal value of largest size. A coupling is the size of eQVzz/h, for the isotope's tabulated quadrupole moment Q (Stone, IAEA, INDC(NDS)-0833, 2021). A site's number counts its element's sites in the structure's order.", "Spin–orbit coupling is left out, which can move the gradients at and beside Sn. In our tests it moved some heavy elements' by next to nothing, and Bi's in Bi₂Se₃ by over half."], "caution": "Some of these results are doubtful; see the notes after them.", "values": {"sites": {"Ca": {"Vzz_1e21_V_per_m2": 0.78, "asymmetry": 0.26, "isotope": "43Ca", "quadrupole_coupling_size_MHz": 0.766, "highest_NQR_line_MHz": 0.163}, "Pd1": {"Vzz_1e21_V_per_m2": 2.42, "asymmetry": 0.0, "isotope": "105Pd", "quadrupole_coupling_size_MHz": 38.6, "highest_NQR_line_MHz": 11.6}, "Pd2": {"Vzz_1e21_V_per_m2": -1.73, "asymmetry": 0.12, "isotope": "105Pd", "quadrupole_coupling_size_MHz": 27.7, "highest_NQR_line_MHz": 8.28}, "Cu": {"Vzz_1e21_V_per_m2": 0.68, "asymmetry": 0.0, "Vzz_axis": "along c", "isotope": "63Cu", "quadrupole_coupling_size_MHz": 3.63, "highest_NQR_line_MHz": 1.82}, "Sn1": {"Vzz_1e21_V_per_m2": -11.1, "asymmetry": 0.0}, "Sn2": {"Vzz_1e21_V_per_m2": -11.8, "asymmetry": 0.0}, "Sn3": {"Vzz_1e21_V_per_m2": -1.09, "asymmetry": 0.65}}}, "structure": {"cell": {"a": 4.506, "c": 10.859}, "sites": [["Ca", "2g", 0, 0.5, 0.2403], ["Pd", "1a", 0, 0, 0], ["Pd", "2g", 0, 0.5, 0.6354], ["Cu", "1b", 0.5, 0.5, 0], ["Sn", "1c", 0.5, 0.5, 0.5], ["Sn", "1d", 0, 0, 0.5], ["Sn", "2g", 0, 0.5, 0.8763]], "relaxed_in": "r²SCAN", "starting_structure": "a calculated one from the Alexandria database"}, "ground_state": {"method": "r²SCAN", "program": "our DFT code", "energy_above_hull_meV_per_atom": 40, "magnetic_order": "none"}, "notes_on_the_results": {"notes": ["By Löwdin's projections, Cu's d orbitals hold 9.74 electrons, and dxy + dx²−y² − (dxz + dyz)/2 − dz² is −0.01, with z along the axis of Vzz. These counts move charge from anions to cations, so they compare only between sites with like neighbours, and to about 0.03 electron. A positive imbalance makes Vzz more positive, but uneven p orbitals, which aren't counted, often outweigh it.", "The gradient at Pd1 and Pd2 is what is left of large parts that cancel. In our repeats of gradients over 0.3 × 10²¹ V/m² that passed our other checks, our DFT code's and VASP's sizes differed by over a quarter at 3 of 36 sites of Pd and 12 of 55 of Pt.", "At Ca, Pd1, Pd2, Sn1, Sn2 and Sn3, a coarser mesh of k-points may change the gradient by up to a quarter, or by 0.04 × 10²¹ V/m² where it is small."]}, "run_times": {"this_property": ["Our DFT code, r²SCAN single point with electric field gradients (10 atoms, 1,800 k-points): 39 s on 16 vCPUs (AMD EPYC).", "Our DFT code, r²SCAN single point with electric field gradients (10 atoms, 784 k-points): 63 s on 4 vCPUs (AMD EPYC).", "Our DFT code, r²SCAN single point (10 atoms, 384 k-points): 44 s on 4 vCPUs (AMD EPYC).", "Together these used 18 vCPU-minutes."]}}